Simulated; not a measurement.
{"formula": "ScCu4ZnAl2", "space_group": "R-3m", "property": "relaxed structure and formation energy", "method": {"name": "r²SCAN", "program": "dft", "known_error": "On alloys and other crystals with few anions or none in our tests, it missed measured formation enthalpies by 0.05 eV per atom and volumes by 1.5% on average. Its competing phases and elements may have used any of our builds. Put on one zero, their energies agreed within 0.13 meV per atom in nine of ten, but about one magnetic run in fifty ended in another state."}, "notes": ["A learned potential took the relaxation's first steps, and DFT finished it. No distortion of lower symmetry was looked for, except any that an order of spins or orbitals brings, so the crystal may be unstable against one.", "The hull is built from a list of measured and predicted phases of these elements, in the same method. Most of those were relaxed by a learned potential and then loosely by DFT, which in a few left the potential's cell as it was.", "In our tests the cohesive energies of 22 transition metals missed by 0.4 eV per atom on average, and a compound carries its elements' errors in proportion.", "The states at the Fermi level are averaged over about 0.1 eV.", "A label such as Cu1 counts that element's sites, in the structure's order.", "The formation energy is relative to hcp Sc (ferromagnetic in r²SCAN, unlike the real metal; the moments lower that metal by about 40 meV per Sc atom), fcc Cu, hcp Zn and fcc Al.", "Our list of phases has no other structure of this formula, so none was compared."], "values": {"formation_energy_eV_per_atom": -0.244, "energy_above_hull_meV_per_atom": 90, "cohesive_energy_eV_per_atom": 3.78, "band_gap_eV": 0.0, "states_at_fermi_level_per_eV_per_atom": 0.44, "unenhanced_sommerfeld_coefficient_mJ_per_K2_per_mol_of_atoms": 1.04, "density_g_per_cm3": 6.22, "volume_Å3_per_atom": 13.97, "magnetic_order": "none", "dimensions_of_bonding": 3, "is_polar": false, "nearest_neighbours_Å": {"Cu–Zn": 2.42, "Cu–Al": 2.49, "Sc–Cu": 2.73}, "neighbours": {"Sc": "8 Cu (6 at 2.73 and 2 at 2.81 Å) and 6 Al at 3.05 Å", "Cu1": "3 Zn at 2.57 Å, 4 Al (3 at 2.59 and 1 at 2.70 Å), 1 Sc at 2.81 Å and 6 Cu (3 at 2.87 and 3 at 2.99 Å)", "Cu2": "1 Zn at 2.42 Å, 4 Al (3 at 2.49 and 1 at 3.13 Å), 3 Sc at 2.73 Å and 3 Cu at 2.87 Å", "Zn": "8 Cu (2 at 2.42 and 6 at 2.57 Å) [cube]", "Al": "8 Cu (7 at 2.49 to 2.70 and 1 at 3.13 Å), 3 Zn at 3.02 Å and 3 Sc at 3.05 Å"}, "lowest_mixture_of_other_formulas": [{"formula": "Sc6Cu16Al7", "space_group": "Fm-3m", "share_of_atoms": 0.468, "formation_energy_eV_per_atom": -0.403, "structure_is_by_analogy": true}, {"formula": "ScCu6Al5", "space_group": "Fddd", "share_of_atoms": 0.329, "formation_energy_eV_per_atom": -0.361, "structure_is_by_analogy": true}, {"formula": "Cu5Zn8", "space_group": "I-43m", "share_of_atoms": 0.193, "formation_energy_eV_per_atom": -0.126, "structure_is_from": "the Materials Project"}, {"formula": "ScCu4Zn8", "space_group": "I4/mmm", "share_of_atoms": 0.01, "formation_energy_eV_per_atom": -0.201, "structure_is_from": "Alexandria"}], "energy_above_that_mixture_meV_per_atom": 90}, "structure": {"cell": {"a": 4.183, "c": 22.126}, "sites": [["Sc", "3a", 0, 0, 0], ["Cu", "6c", 0, 0, 0.127], ["Cu", "6c", 0, 0, 0.3905], ["Zn", "3b", 0, 0, 0.5], ["Al", "6c", 0, 0, 0.2489]], "relaxed_in": "r²SCAN", "before_relaxation": {"source": "a calculated one from the Alexandria database", "space_group": "R-3m", "cell": {"a": 4.218, "c": 22.475}, "sites": [["Sc", "3a", 0, 0, 0], ["Cu", "6c", 0, 0, 0.127], ["Cu", "6c", 0, 0, 0.3905], ["Zn", "3b", 0, 0, 0.5], ["Al", "6c", 0, 0, 0.2495]]}}, "notes_on_the_results": {"notes": ["No lower state came from starting with parallel or opposed spins."]}, "run_times": {"relaxation_and_ground_state": ["The learned potential PET-MAD, first guess at the structure, which DFT may not use (8 atoms): 11 s on 4 vCPUs (Intel Xeon).", "r²SCAN single point, 8 runs: from 4 s (8 atoms, 338 k-points, light settings) to 15 s (8 atoms, 338 k-points, spin-polarised, light settings) on 4 vCPUs, summing to 72 s.", "r²SCAN single point, 2 runs (16 atoms, 196 k-points, spin-polarised, light settings): 7 to 9 s each on 16 vCPUs (AMD EPYC).", "r²SCAN relaxation (8 atoms, 392 k-points, 6 steps): 20 s on 4 vCPUs (Intel Xeon).", "r²SCAN relaxation (8 atoms, 864 k-points, 6 steps): 6 s on 16 vCPUs (AMD EPYC).", "r²SCAN single point with band energies (8 atoms, 400 k-points, bands at 213 k-points): 5 s on 16 vCPUs (AMD EPYC).", "Together these used 14 vCPU-minutes."]}}